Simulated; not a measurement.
{"formula": "Cu3ScO6", "space_group": "Cmmm", "property": "altermagnetism and spin splitting", "method": {"name": "r²SCAN", "program": "dft", "known_error": "Its classing of a given order agreed with a second analysis for all 137 antiferromagnets in our tests, so it is as sure as the calculated order and structure."}, "notes": ["The remaining notes are on the crystal's structure and ground state.", "r²SCAN can choose the wrong magnetic order, or give one to a crystal that really has none."], "caution": "The crystal's structure or ground state is in some doubt; see the notes after the results.", "values": {"is_altermagnet": false, "largest_spin_moment_within_a_sphere_μB": 0.92, "best_other_order_less_best_altermagnet_meV_per_magnetic_atom": -28}, "structure": {"cell": {"a": 6.753, "b": 9.57, "c": 3.137}, "sites": [["Cu", "2a", 0, 0, 0], ["Cu", "4f", 0.25, 0.25, 0.5], ["Sc", "2b", 0.5, 0, 0], ["O", "4j", 0, 0.3525, 0.5], ["O", "8p", 0.1984, 0.1263, 0]], "relaxed_in": "r²SCAN", "starting_structure": "a calculated one from the Alexandria database"}, "ground_state": {"method": "r²SCAN", "program": "dft", "energy_above_hull_meV_per_atom": 51, "magnetic_order": "antiferromagnetic"}, "notes_on_the_results": {"notes": ["In the calculated order, spins are opposed in all of the Cu2–Cu2 pairs at 3.14 Å and in none at 3.38 Å. An element's sites are numbered as they come in the structure. The real crystal's pattern can be another.", "It isn't an altermagnet, since a translation takes one spin's atoms to the other's, which makes the two spins' bands the same at every k-point. Of the orders that were searched, the best altermagnet lies 28 meV per magnetic atom higher. That compares the best order of each sort on the structure and k-points of the search's rougher runs, and so leaves out what each gains by relaxing.", "The remaining notes are on the crystal's structure and ground state.", "Without a U, the gap in r²SCAN of a compound with moments on an open d shell can be several times too narrow."]}}